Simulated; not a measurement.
{"formula": "Mg2RuGa6", "space_group": "P-3m1", "property": "orbital make-up of the electronic states", "method": {"name": "r²SCAN, with Löwdin's projections of the states", "program": "our DFT code", "known_error": "In our tests on 61 crystals, our DFT code and VASP agreed within 0.05 eV on a centre and 1 point on a share nine times in ten, but another choice of orbitals often changes a share by 10 to 60% of itself, and typically moves a centre by 0.1 eV, or by 0.3 for an early metal's d and 0.7 for a metal's p."}, "notes": ["Our DFT code projects the states on free atoms' orbitals, made orthogonal by Löwdin's method, and our own script averages over energy, so counts and shares are approximate.", "A shell's centre is the mean energy of the middle 80% of its filled states, over all its element's atoms, and its marks are the means around their 10% and 90% points. Its count includes its share of the bonds, so a formally empty shell has one too.", "Energies are from the Fermi level, and states are counted down to −12 eV, or −17 for Ga 4s and Ga 4p. A shell may have gaps between its marks, so its centre is a mean and needn't be a level. Weight in a distant band can pull a mark far out, and the centre too.", "Densities of states are of both spins, and are converged to about 5%, except beside narrow peaks and in dips. Those at the Fermi level are averaged over about 0.1 eV, so beside a steep edge they take in its tail.", "The rest of the states lies in shells that aren't named, such as most elements' outer s, or in no orbital, as between the atoms. Most metals' empty p shells aren't projected on, so their neighbours' counts and shares take in part of that weight."], "values": {"filled_shells": {"Ru 4d": {"electrons_per_atom": 7.7, "centre_eV": -2.2, "lower_mark_eV": -4.4, "upper_mark_eV": -0.7}, "Ga 4s": {"electrons_per_atom": 1.1, "centre_eV": -6.57, "lower_mark_eV": -10.7, "upper_mark_eV": -2.0}, "Ga 4p": {"electrons_per_atom": 2.3, "centre_eV": -3.96, "lower_mark_eV": -8.9, "upper_mark_eV": -0.7}}, "states_at_the_fermi_level_per_eV_per_atom": 0.28, "mean_states_per_eV_per_atom_in_ranges_from_the_fermi_level": {"−1.5 to 0 eV": 0.4, "−0.3 to 0 eV": 0.35, "0 to 0.3 eV": 0.26, "0 to 1.5 eV": 0.31}, "shares_at_the_fermi_level_percent": {"Ga 4p": 58, "Ru 4d": 24, "Ga 4s": 10, "the rest": 8}, "states_at_the_fermi_level_per_eV_per_atom_of_its_element": {"Ru 4d": 0.62, "Ga 4s": 0.042, "Ga 4p": 0.24}}, "structure": {"cell": {"a": 5.308, "c": 6.305}, "sites": [["Mg", "2d", "1/3", "2/3", 0.0675], ["Ru", "1a", 0, 0, 0], ["Ga", "6i", 0.1679, 0.8321, 0.6736]], "relaxed_in": "r²SCAN", "starting_structure": "a calculated one from the Alexandria database"}, "ground_state": {"method": "r²SCAN", "program": "our DFT code", "energy_above_hull_meV_per_atom": 85, "magnetic_order": "none"}, "notes_on_the_results": {"notes": ["Within 1.5 eV of the Fermi level the density of states, per eV and atom and averaged over about 0.1 eV, is highest (0.50) at −0.85 eV. Within 1.5 eV of the Fermi level it is lowest (0.25) at +0.10 eV."]}, "run_times": {"this_property": ["Our DFT code, r²SCAN single point with density of states (9 atoms, 384 k-points, 2,156-point k-mesh for the density of states): 9 s on 16 vCPUs (AMD EPYC)."]}}